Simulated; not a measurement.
{"formula": "ZrN", "space_group": "Fm-3m", "property": "the elastic constants, and the bulk, shear and Young's moduli", "method": {"name": "small strains, starting from the crystal as relaxed in vdW-DF3-opt2", "program": "VASP 6.6.1", "run_in": "vdW-DF3-opt2", "as_run": ["VASP strained the relaxed crystal, in vdW-DF3-opt2."], "in_general": "The cell is strained slightly along each independent direction, its atoms are relaxed, and the elastic constants are read from the stresses, in the ground state's own method and magnetic order. The moduli are Hill's means for a dense polycrystal at 0 K. They say how a perfect crystal gives at first, and nothing of when it yields or breaks. Our DFT code, VASP or ABINIT gives the forces and stresses, and our own scripts fit the constants to them. Outside our DFT code they also relax the atoms, and they correct VASP's stress for its cutoff."}, "notes": ["VASP strained the relaxed crystal, in vdW-DF3-opt2."], "values": {"bulk_modulus_in_GPa": 262, "shear_modulus_in_GPa": 155, "Young's_modulus_in_GPa": 388}, "structure": {"cell": {"a": 4.574}, "sites": [["Zr", "4a", 0, 0, 0], ["N", "4b", 0.5, 0.5, 0.5]], "relaxed_in": "vdW-DF3-opt2", "starting_structure": "a measured one from the Crystallography Open Database"}, "notes_on_the_results": {"notes": ["Elastic constants in GPa (atoms relaxed under strains of about 2%): C₁₁ = 568, C₁₂ = 109, C₄₄ = 118.", "A polycrystal, by Hill's mean: bulk modulus 262 GPa, shear modulus 155 GPa, Young's modulus 388 GPa, Poisson's ratio 0.25."]}, "run_times": {"this_calculation": ["The learned potential PET-OMat, finite-difference Hessian to precondition DFT's relaxation, 2 runs (2 atoms): 1 s each on 4 vCPUs (Intel Xeon).", "VASP, vdW-DF3-opt2 relaxation in a fixed cell for the elastic constants, 2 runs (2 atoms, 25×25×25 k-mesh, 1 step): 88 to 97 s each on 16 vCPUs (AMD EPYC).", "Together these used 49 vCPU-minutes."]}}